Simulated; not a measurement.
{"formula": "Sc4RuCu2Ga", "space_group": "R-3m", "property": "surface energy and work function", "of": {"face": "(1 0 -1 1)", "terminations": ["Sc, with Cu at 0.48 Å, Sc at 0.98 Å and Ru at 1.46 Å beneath it as cut", "Ga, with Sc at 0.50 Å beneath it as cut"]}, "method": {"name": "r²SCAN on a slab", "program": "dft", "known_error": "In our r²SCAN tests, work functions were 0.2 eV too low on average and up to 0.7 (37 faces of 16 crystals), and five elements' mean surface energies within 21% of measurement; compounds' are untested."}, "notes": ["The surface stress is rough: in our test on one face of a metal, it went from 0.8 to 1.9 N/m with the mesh and the thickness.", "The cut breaks 17.1 Sc–Cu (2.78 to 2.85 Å), 14.2 Sc–Sc (3.16 to 3.38 Å), 11.4 Sc–Ga (2.85 to 2.91 Å), 8.5 Cu–Ga (3.24 Å), 5.7 Ru–Cu (3.27 Å) and 5.7 Sc–Ru (2.79 Å) bonds per nm², for the two new faces together.", "The slab's two sides differ, so its energy and stress are their means, and any pair of numbers is in the order of the terminations.", "The slab is bare and stoichiometric. A learned potential (PET-OMat) chose its cut and starting positions, from which r²SCAN relaxed it, with its middle held. A reconstruction may have been missed, and no other thickness was tried."], "structure": {"cell": {"a": 4.596, "c": 22.612}, "sites": [["Sc", "6c", 0, 0, 0.1203], ["Sc", "6c", 0, 0, 0.3714], ["Ru", "3a", 0, 0, 0], ["Cu", "6c", 0, 0, 0.249], ["Ga", "3b", 0, 0, 0.5]], "relaxed_in": "r²SCAN", "starting_structure": "a calculated one from the Alexandria database", "slab": {"atoms": 24, "thickness_A": 11.8, "surface_cell": {"a": 4.6, "b": 7.99, "gamma": 106.7}}}, "values": {"mean_surface_energy_J_per_m2": 1.72, "work_function_eV": [3.18, 3.88], "mean_tensile_surface_stress_averaged_over_directions_N_per_m": 1.4, "outer_atoms_move_out_from_slab_middle_A": [{"Sc": -0.1}, {"Ga": -0.14}]}, "ground_state": {"method": "r²SCAN", "program": "dft", "energy_above_hull_meV_per_atom": 0, "magnetic_order": "none"}, "notes_on_the_results": {"notes": ["Another cut of this face gives 1.66 J/m²."]}, "run_times": {"this_property": ["The learned potential PET-OMat, first guess at the structure, which DFT may not use (8 atoms): 6 s on 4 vCPUs (AMD EPYC).", "The learned potential PET-OMat, screening and relaxations of candidate slabs, 3 runs (at most 112 atoms): from 33 s (1 face) to 3.0 min (15 faces) on 16 vCPUs (AMD EPYC), summing to 4.3 min.", "r²SCAN relaxation in a fixed cell, 6 runs (cell with vacuum): from 22 s (16 atoms, 64 k-points, 5 steps) to 1.9 min (48 atoms, 20 k-points, 6 steps) on 16 vCPUs, summing to 6.5 min.", "r²SCAN single point, 7 runs: from 41 s (32 atoms, 84 k-points, cell with vacuum) to 75 s (48 atoms, 42 k-points, cell with vacuum) on 16 vCPUs, summing to 6.5 min.", "r²SCAN single point, 4 runs: from 36 s (16 atoms, 144 k-points, cell with vacuum) to 84 s (8 atoms, 1,428 k-points) on 4 vCPUs (AMD EPYC), summing to 4.0 min.", "Together these used 4.9 vCPU-hours.", "These runs were for 6 cuts of its faces together."]}}